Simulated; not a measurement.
{"material": "amorphous SiO₂/largely crystalline HfO₂ with an oxide layer of 75% Al and 25% Ti", "family": "dipole layers between amorphous silica and largely crystalline hafnia", "design": {"dopant": "Al", "codopant": "Ti", "share": 25}, "added_cations_1e14_per_cm2": {"Al": 5.44, "Ti": 1.81}, "method": "Learned potentials made this structure. NEP89 quenched the two films, and PET-MAD relaxed them, and then, with every mass set to 25 u, melted the middle of the stack at 5000 K, held it at 3200 K for 4.5 ps, cooled it to 1400 K in 9 ps and then to 100 K, and relaxed it. r²SCAN at 500 eV (PAW, Γ point, dipole correction) then relaxed it for up to 12 steps, towards 0.12 eV/Å. Atoms tagged 0 stayed where the potentials put them, and those tagged 2 moved as one body. The undoped stacks' and crystalline oxides' values were calculated beforehand in the DFT code, with the same PAW files. A threshold shift is the vacuum step of a blank, which is the same stack with a layer of HfO₂, less this stack's.", "check_against_measurements": "This method missed its check: for six elements, differences between mean shifts were 0.32 V off, where 0.25 was allowed and predicting no change gives 0.44. That supports a large change's direction, and not its size. The other quantities are unchecked. Measured with Al alone, in other stacks: +40 mV for each 10¹⁴/cm² (Suarez-Segovia et al., IEEE Electron Device Letters), and +0.12 V for 0.56 nm of its oxide (Zheng et al., IEEE Transactions on Electron Devices, 2022). Measured with Ti alone, in other stacks: about +0.25 V for 1 nm of its oxide (Maeng et al., Applied Physics Letters 96, 082905, 2010).", "limits": "There is no silicon channel, gate metal or fixed charge, and the layer was put at the interface by hand. The potentials have no explicit long-range electrostatics. PET-MAD's energies favour large dipoles more than r²SCAN's do, so it probably exaggerates differences between layers. The slab's free faces can set its gap. The melt's height is fixed by an assumed volume for each oxide, which the added thickness mostly repeats.", "note": "This is one small glass. Its step scatters from glass to glass by 0.6 to 1.2 V, depending on the layer, so only the mean of many is a prediction. A state's shares are as the DFT code divides it among the atoms, and another division would give other shares.", "zero_of_the_shifts": "The blank only adds HfO₂ to HfO₂, which should shift nothing, yet its vacuum step lies 0.26 ± 0.05 V from that of the stack with no layer, for an unknown cause. So the zero of these shifts is unsure by about that much, and those from the blank were mostly more negative than the measured ones.", "threshold_shift_of_all_cells_V": {"mean": 0.167, "standard_error": 0.069, "cells": 128, "mean_from_the_stack_with_no_layer": 0.431}, "r2SCAN": {"vacuum_step_hafnia_less_silica_eV": -1.445, "slab_gap_eV": 3.52, "highest_filled_state_shares": {"Si": 0.0, "O": 0.94, "Hf": 0.06, "Al": 0.0, "Ti": 0.0}, "lowest_empty_state_shares": {"Si": 0.01, "O": 0.22, "Hf": 0.03, "Al": 0.01, "Ti": 0.74}, "threshold_shift_V": -0.697, "largest_force_left_eV_per_angstrom": 0.246, "dopants": {"Al": {"effective_coordination_number": 4.24, "oxygen_bond_angstrom": 1.791, "share_of_its_oxygens_on_Si": 0.54, "share_of_its_oxygens_on_Hf": 0.5}, "Ti": {"effective_coordination_number": 4.08, "oxygen_bond_angstrom": 1.855, "share_of_its_oxygens_on_Si": 0.33, "share_of_its_oxygens_on_Hf": 0.67}}, "Si_O_Si_bridges": 37, "oxygens_on_one_Si": 23, "O_O_bonds": 0}, "structure_from_the_learned_potentials": {"cell_angstrom": [10.5, 10.5, 29.0], "elements": "Si Si O O O Si O Si Si O O Si O O Si O O O O O O Si O O Si Si Si Si O O O Si O O O O Si O Si O O O O O Si O O O Si O O Si O Si O O Si O O O Si O Si O O O O O Si O Si O Hf O Hf O O O O O O O O O Hf Hf Hf Hf O O O O O O O Hf Hf Hf O O O O O Hf Hf O O O O Hf O Hf O O O Hf O Hf Hf O Hf O O Hf O O O O Hf Hf Hf O Hf O O O O O Hf O Hf O O O O O O O Al O Ti O Al O Al O Al O Al Ti O Al O O O", "tags": "110100111011100001001011010000100110001000000011011111000101111100111011111111111121212121222112112221222221222212122122121212212121112121111222111111111111111111111", "positions_angstrom": [[0.122, 6.548, 10.993], [5.805, 7.629, 9.718], [6.332, 1.3, 5.35], [2.938, 5.088, 10.435], [5.314, 8.679, 8.558], [4.929, 1.329, 6.204], [5.075, 3.123, 10.463], [8.82, 4.038, 10.551], [9.668, 10.469, 14.433], [9.841, 3.925, 7.077], [7.782, 4.672, 11.584], [9.569, 1.041, 11.615], [2.825, 2.421, 10.017], [1.359, 10.039, 5.597], [8.41, 9.022, 7.544], [3.289, 8.158, 5.777], [5.456, 6.79, 6.574], [10.045, 5.132, 10.415], [3.045, 9.826, 7.79], [9.927, 9.384, 7.115], [4.359, 7.154, 10.316], [8.284, 3.799, 7.539], [0.53, 0.938, 10.845], [9.654, 1.087, 13.233], [10.483, 0.13, 6.242], [0.724, 6.932, 19.782], [7.74, 1.018, 6.125], [6.879, 6.454, 7.268], [4.402, 2.863, 6.284], [0.426, 1.409, 7.112], [8.363, 9.526, 14.628], [3.821, 6.833, 6.556], [3.861, 0.31, 5.514], [5.374, 5.219, 13.164], [9.474, 7.707, 10.94], [8.003, 7.577, 6.939], [0.567, 2.962, 7.504], [3.082, 6.84, 8.035], [1.213, 2.393, 10.507], [7.867, 2.301, 7.111], [8.279, 9.181, 9.136], [9.19, 0.723, 5.371], [6.716, 6.516, 8.887], [3.444, 5.372, 5.93], [4.472, 10.071, 8.563], [1.948, 3.514, 6.929], [8.636, 10.225, 11.377], [4.375, 0.064, 10.077], [2.856, 9.693, 6.16], [9.734, 0.908, 15.8], [9.045, 2.497, 11.089], [2.954, 6.572, 9.678], [6.794, 8.193, 10.91], [10.192, 5.952, 13.973], [8.104, 3.951, 9.131], [0.556, 2.949, 9.122], [3.469, 4.04, 6.879], [1.549, 2.515, 14.97], [7.447, 10.14, 6.906], [8.591, 6.168, 14.017], [4.393, 0.673, 13.783], [3.95, 1.508, 12.508], [4.236, 5.208, 14.306], [0.418, 6.307, 12.565], [3.98, 4.497, 8.384], [5.157, 0.792, 7.738], [1.468, 7.076, 10.191], [4.192, 6.772, 14.792], [3.795, 3.854, 9.86], [7.414, 4.981, 6.843], [8.314, 8.796, 10.674], [6.097, 3.652, 17.58], [7.776, 7.118, 19.358], [7.848, 5.254, 18.994], [7.62, 3.186, 18.996], [10.429, 4.305, 14.205], [7.365, 3.254, 14.522], [0.465, 9.557, 14.302], [3.297, 10.102, 14.219], [5.289, 6.525, 17.593], [8.505, 2.778, 17.11], [9.481, 2.719, 19.893], [2.41, 9.62, 23.641], [5.964, 7.784, 19.965], [2.408, 2.936, 22.116], [8.716, 0.161, 17.489], [5.908, 8.185, 22.121], [6.274, 2.541, 15.955], [4.158, 6.781, 21.635], [4.563, 1.072, 17.523], [9.41, 9.616, 23.646], [7.658, 9.303, 21.828], [2.408, 1.56, 23.588], [7.734, 8.883, 18.016], [2.344, 2.888, 19.984], [4.16, 0.27, 23.213], [5.827, 9.999, 17.99], [7.255, 4.854, 13.392], [2.409, 6.81, 23.591], [0.659, 9.303, 21.825], [0.661, 6.782, 21.634], [1.185, 5.434, 19.417], [0.658, 4.053, 21.823], [5.908, 2.936, 22.116], [7.66, 0.269, 23.214], [2.406, 4.368, 23.642], [7.657, 6.783, 21.635], [4.03, 5.093, 19.262], [4.157, 1.532, 21.632], [7.659, 5.52, 23.214], [0.661, 1.531, 21.63], [9.409, 2.936, 22.115], [2.201, 7.862, 19.97], [5.91, 4.364, 23.645], [5.243, 10.49, 19.76], [4.158, 5.52, 23.216], [7.66, 1.532, 21.631], [2.849, 1.897, 16.383], [0.659, 5.519, 23.213], [9.409, 6.806, 23.588], [1.924, 9.33, 18.141], [4.159, 4.054, 21.827], [2.408, 0.394, 19.325], [9.409, 8.185, 22.12], [3.356, 3.374, 17.659], [4.162, 9.306, 21.824], [9.409, 1.556, 23.584], [0.274, 4.857, 16.857], [2.41, 8.186, 22.118], [4.238, 1.626, 19.518], [0.66, 0.27, 23.212], [4.488, 1.801, 15.044], [4.195, 7.033, 19.445], [10.434, 10.409, 18.574], [5.908, 9.614, 23.65], [3.952, 8.698, 18.161], [9.409, 4.366, 23.643], [7.44, 1.0, 18.661], [10.252, 3.084, 16.11], [0.959, 2.392, 17.6], [0.665, 1.617, 19.467], [5.91, 1.554, 23.583], [7.659, 4.054, 21.826], [5.906, 6.805, 23.591], [2.931, 5.895, 17.122], [0.683, 7.584, 18.128], [6.894, 0.546, 16.254], [2.824, 4.67, 13.834], [6.685, 9.797, 14.962], [4.865, 4.391, 15.605], [1.2, 6.39, 16.713], [5.574, 8.873, 16.052], [4.293, 1.578, 10.856], [1.219, 3.194, 11.888], [4.634, 4.772, 17.412], [0.484, 6.787, 15.089], [1.498, 3.619, 13.54], [1.982, 0.104, 16.561], [1.966, 9.517, 15.087], [4.256, 7.583, 16.368], [9.651, 7.562, 20.003], [2.445, 4.332, 18.907], [5.841, 2.83, 20.004], [2.359, 8.217, 16.235], [5.848, 0.012, 13.65]]}, "structure_after_r2SCAN": {"cell_angstrom": [10.5, 10.5, 29.0], "elements": "Si Si O O O Si O Si Si O O Si O O Si O O O O O O Si O O Si Si Si Si O O O Si O O O O Si O Si O O O O O Si O O O Si O O Si O Si O O Si O O O Si O Si O O O O O Si O Si O Hf O Hf O O O O O O O O O Hf Hf Hf Hf O O O O O O O Hf Hf Hf O O O O O Hf Hf O O O O Hf O Hf O O O Hf O Hf Hf O Hf O O Hf O O O O Hf Hf Hf O Hf O O O O O Hf O Hf O O O O O O O Al O Ti O Al O Al O Al O Al Ti O Al O O O", "tags": "110100111011100001001011010000100110001000000011011111000101111100111011111111111121212121222112112221222221222212122122121212212121112121111222111111111111111111111", "positions_angstrom": [[0.118, 6.583, 10.975], [5.805, 7.631, 9.715], [6.332, 1.3, 5.35], [2.936, 5.097, 10.431], [5.314, 8.679, 8.558], [4.929, 1.329, 6.204], [5.053, 3.112, 10.489], [8.767, 4.06, 10.578], [9.769, 10.811, 14.536], [9.841, 3.925, 7.077], [7.745, 4.638, 11.67], [9.552, 1.084, 11.623], [2.801, 2.443, 10.062], [1.359, 10.039, 5.597], [8.41, 9.022, 7.544], [3.289, 8.158, 5.777], [5.456, 6.79, 6.574], [10.003, 5.149, 10.481], [3.045, 9.826, 7.79], [9.927, 9.384, 7.115], [4.36, 7.15, 10.313], [8.284, 3.799, 7.539], [0.536, 0.99, 10.911], [9.59, 1.261, 13.229], [10.483, 0.13, 6.242], [0.729, 7.472, 19.865], [7.74, 1.018, 6.125], [6.879, 6.454, 7.268], [4.402, 2.863, 6.284], [0.426, 1.409, 7.112], [8.536, 9.81, 14.844], [3.821, 6.833, 6.556], [3.861, 0.31, 5.514], [5.496, 5.491, 13.514], [9.454, 7.716, 10.928], [8.003, 7.577, 6.939], [0.567, 2.962, 7.504], [3.082, 6.84, 8.035], [1.189, 2.452, 10.545], [7.867, 2.301, 7.111], [8.279, 9.181, 9.136], [9.19, 0.723, 5.371], [6.716, 6.516, 8.887], [3.444, 5.372, 5.93], [4.472, 10.071, 8.563], [1.948, 3.514, 6.929], [8.661, 10.235, 11.399], [4.356, 0.072, 10.073], [2.856, 9.693, 6.16], [9.828, 1.357, 15.818], [9.022, 2.507, 11.037], [2.952, 6.576, 9.668], [6.786, 8.216, 10.909], [10.281, 6.222, 13.977], [8.104, 3.951, 9.131], [0.556, 2.949, 9.122], [3.469, 4.04, 6.879], [1.636, 2.928, 15.066], [7.447, 10.14, 6.906], [8.678, 6.443, 13.983], [4.492, 0.779, 13.864], [3.915, 1.438, 12.538], [4.176, 5.447, 14.446], [0.498, 6.456, 12.543], [3.98, 4.497, 8.384], [5.157, 0.792, 7.738], [1.449, 7.067, 10.134], [4.076, 6.984, 15.0], [3.789, 3.856, 9.866], [7.414, 4.981, 6.843], [8.308, 8.818, 10.676], [6.249, 4.144, 17.565], [7.83, 7.658, 19.484], [7.825, 5.797, 19.099], [7.661, 3.681, 19.098], [10.483, 4.577, 14.228], [7.405, 3.562, 14.764], [0.619, 9.985, 14.389], [3.58, 10.06, 14.399], [5.001, 6.914, 17.56], [8.752, 2.992, 17.377], [9.524, 3.276, 20.009], [2.441, 10.206, 23.73], [5.978, 8.311, 19.992], [2.439, 3.522, 22.204], [8.762, 0.789, 17.577], [5.938, 8.771, 22.21], [6.157, 2.815, 16.073], [4.189, 7.368, 21.724], [4.764, 1.58, 17.545], [9.44, 10.202, 23.735], [7.689, 9.89, 21.917], [2.438, 2.146, 23.677], [7.804, 9.421, 18.199], [2.312, 3.472, 20.1], [4.191, 0.857, 23.302], [5.914, 10.46, 18.176], [7.362, 5.052, 13.495], [2.44, 7.396, 23.68], [0.689, 9.889, 21.914], [0.692, 7.369, 21.723], [1.083, 5.95, 19.505], [0.689, 4.64, 21.912], [5.939, 3.523, 22.205], [7.69, 0.855, 23.303], [2.437, 4.954, 23.731], [7.688, 7.37, 21.724], [3.932, 5.656, 19.328], [4.188, 2.118, 21.721], [7.69, 6.106, 23.303], [0.692, 2.118, 21.719], [9.44, 3.522, 22.204], [2.219, 8.403, 20.039], [5.941, 4.951, 23.734], [5.226, 11.026, 19.866], [4.189, 6.106, 23.305], [7.691, 2.118, 21.72], [2.958, 2.415, 16.487], [0.69, 6.105, 23.302], [9.44, 7.393, 23.677], [1.943, 9.851, 18.209], [4.19, 4.64, 21.916], [2.47, 0.973, 19.335], [9.44, 8.772, 22.208], [3.589, 3.641, 18.03], [4.193, 9.892, 21.913], [9.44, 2.142, 23.673], [-0.241, 5.382, 16.875], [2.441, 8.772, 22.207], [4.26, 2.201, 19.579], [0.69, 0.857, 23.3], [4.471, 1.998, 15.032], [4.191, 7.571, 19.529], [10.527, 11.002, 18.603], [5.939, 10.2, 23.739], [3.997, 9.203, 18.208], [9.44, 4.952, 23.732], [7.377, 1.513, 18.761], [10.309, 3.517, 16.18], [1.124, 3.071, 17.686], [0.717, 2.203, 19.559], [5.941, 2.14, 23.672], [7.69, 4.64, 21.914], [5.937, 7.391, 23.68], [2.447, 5.779, 17.215], [0.679, 8.105, 18.216], [7.013, 0.942, 16.308], [2.889, 4.925, 13.682], [6.862, 10.135, 15.084], [4.523, 4.5, 15.791], [0.971, 6.724, 16.834], [5.761, 9.218, 16.153], [4.256, 1.57, 10.882], [1.197, 3.284, 11.919], [4.659, 5.104, 17.578], [0.605, 7.072, 15.064], [1.533, 3.87, 13.522], [2.162, 0.57, 16.58], [2.089, 9.867, 15.198], [4.294, 8.138, 16.342], [9.688, 8.146, 20.114], [2.354, 4.85, 18.868], [5.872, 3.421, 20.078], [2.359, 8.582, 16.402], [6.019, 0.294, 13.744]]}, "run_times": ["melt and quench of 2 cells with the learned potential PET-MAD, 64 runs (165 atoms): 2,324 to 6,083 s each on 4 vCPUs (AMD EPYC, Intel Xeon).", "r²SCAN relaxation, 128 runs (165 atoms): 109 to 715 s each on 16 vCPUs (AMD EPYC, Intel Xeon).", "HSE06 single point, 4 runs (165 atoms): 461 to 932 s each on 16 vCPUs (AMD EPYC, Intel Xeon)."]}